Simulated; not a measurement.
{"subject": "A step of wet etching: the Si–Si bond of SiF–Si at a corner of a ten-atom cage cut from silicon and capped with H, as on a (111) face, attacked in water by peracetic acid, as an oxidant, with 3 further water molecules", "context": "The cluster is a free molecule that stands for one site of silicon, with no lattice to hold it. The etchant is met in mixtures of HF, H₂O₂ and acetic acid. Clusters and etchants are crossed systematically, so this needn't be a workable etch, and one step's rate isn't a film's etch rate.", "cluster_smiles": "F[Si:1]12[SiH2][SiH]3[SiH2][SiH]([SiH2][SiH]([SiH2]3)[SiH2:2]1)[SiH2]2", "etchant_smiles": "[OH:3][O:4]C(C)=O", "numbered_atoms": "1 is the centre, 2 leaves it, and 3 or an atom like it attacks, and parts from 4. Protons on N, O, S and halogens are free to move, so the names are of the starting forms.", "total_charge": 0, "method": {"search": "A learned potential (OrbMol-v2), with a correction for the solvent that we fitted to DFT, searched at random for the complexes, intermediates and saddles, with protons passing directly or by way of the other molecules. It kept only paths on which the named etchant breaks the named bond, though a water may bind the centre too, and which leave the cluster's other bonds whole. So an attack by another of the molecules, on another bond or on a capping group may be faster. Most of that search ran on a quicker network that we taught to copy the potential, which then refined the lowest. All structures are closed shells, so no path by way of radicals, or of the solid's own electrons and holes, was searched.", "structures_and_vibrations": "B3LYP-D4 in PySCF, in a C-PCM continuum of water with SMD's radii (but at least 2 Å for metals), then converged the lowest candidates, followed each saddle downhill to both its ends by relaxations in short steps, and gave the vibrations, by differences of its forces. Its basis is def2-SVP on H to F, and def2-TZVP on heavier atoms without the main groups' f functions, with diffuse functions on N, chalcogens and halogens. Every structure, vibration and energy here is from DFT or beyond. ", "energies": "Final energies are single points by PySCF, in the def2-TZVPD basis with density fitting, in SMD's continuum of water at 25 °C, with SMD18's radii for Br and I and at least 2 Å for each metal. Elements past Kr have def2's scalar-relativistic core potentials, and there is no other relativity, no spin–orbit coupling and no counterpoise correction. The second continuum is C-PCM, with 1.2 times the van der Waals radii (1.32 Å for H, and at least 2.4 Å for metals) and no surface tensions. The values in a vacuum are on the same structures. There most ions with two or more negative charges don't bind their last electrons, which only the basis holds in. CCSD(T) is a composite estimate of its basis limit in a vacuum, with ωB97M-V's solvation energy added: Hartree–Fock in quadruple zeta, MP2's correlation extrapolated from triple and quadruple zeta (both by PySCF), and Psi4's DLPNO-CCSD(T) less its local MP2 in triple zeta, with its normal cut-offs, but for a tight one on pairs and looser ones on triples. The bases are jun-cc-pV(n+d)Z for H, B to F and Al to Cl, cc-pwCVnZ for the d block, and aug-cc-pwCVnZ less its highest diffuse shell for the heavier p block, with core potentials from Cu on. The d block's outer cores and the heavier p block's d shells are correlated, and other cores are frozen. On 14 small reactions of ours, the local approximation was 0.014 eV (0.6% of their mean size) from canonical CCSD(T) on average, and at most 0.04 eV (3%), and bound every complex a little too weakly.", "charges_and_bond_orders": "Charges, Wiberg's bond orders (both in intrinsic atomic orbitals) and frontier levels are ωB97M-V's in SMD. Atoms are numbered by their lines in that point's own structure, and angles are in degrees.", "free_energies": "A free energy adds to each method's energy the zero-point and thermal terms of a rigid rotor and harmonic oscillator, with Grimme's free-rotor entropy for soft modes, at 1 mol/L. Each state is the lowest arrangement that was found for it, with no symmetry number or entropy of conformers, so values are for one bond. Changes of conformer and of hydrogen bonds, the moves of protons away from an intermediate's centre or within the reactants' and products' complexes, and a metal's uptake of water are all taken to be fast.", "barriers_and_rates": "The barrier is the largest rise in free energy along the path, from the separate reactants, their complex, or any intermediate that is reached before that rise's top. B3LYP-D4, with estimated thermal terms, judges which minima off the path are so reached. But where such a minimum seemed deep enough to raise the barrier, and its way in lay within about 30 kJ/mol of that top, ωB97M-V at 25 °C settles it for all methods. Every method's barrier is along the path that is lowest by ωB97M-V, which needn't be its own lowest. Rates are Eyring's, with no tunnelling or recrossing. The continuum is that of pure water at 25 °C at every temperature, which is a rough stand-in for a hot or concentrated bath, and its own entropy is counted in the energy. Bringing molecules together costs a gas's entropy here, so a barrier from the separate reactants probably grows too fast with temperature, by roughly 15 kJ/mol in 100 K, and these rates give no reliable activation energy."}, "known_errors": "These calculations missed their check against measurements, in every method. On 31 measured rates of molecules in water, ωB97M-V's barriers are 13 kJ/mol (17%) off on average, which is over a hundredfold in rate. It orders 49 of 53 clearly different pairs of molecules' rates rightly, but its differences are about as far off as the measured ones are large. Against 19 etch rates of Si, Ge and their compounds, each taken as one site's barrier, it's 27 kJ/mol (30%) off, and orders only 16 of 21 clear pairs rightly, so it doesn't predict selectivities. Its 22 activation energies are 30 kJ/mol (51%) too low on average. No molecule tested an oxidation, fluoride's attack on Si, or any bond of Si or Ge but Si–O, and nothing tested HfO₂, ZrO₂, a low-k film or any III–V compound but AlN. For Si–Si and Si–H bonds, ωB97M-V's barriers are 4 kJ/mol (5%) off on average against five etch rates of silicon, in baths with no oxidant. In our oxidations by peroxides, ωB97M-V is on average 14 kJ/mol (about 12% of the barrier) above CCSD(T) at 100 highest saddles whose O–O is over 1.7 Å, by up to 49, but on average level with it at 292 shorter ones. So a barrier with a long O–O is probably too high, and its choice between two mechanisms with unlike O–O lengths is unreliable. The products' complex is the lowest oxidised form that was found, which may lie further steps beyond the last saddle. In our own tests, three new searches in place of the one, with an earlier and less thorough way of following them up, moved 102 barriers by 4 kJ/mol (6%) on average, 13 of them by over 10, and by at most 26. Converging and vibrating the structures again in a triple-zeta basis on every atom moved 21 smaller cases' barriers by 1.2 kJ/mol (1.4%) on average, and by at most 4. The forces leave out the grid's response. Adding it, on a finer grid, moved 34 structures' free energies by 0.3 kJ/mol on average (0.4% of a typical barrier), and by at most 3.", "separate_reactants": {"about": "The zero of every level is the cluster alone at 1 mol/L, and the etchant together with its waters at 1 mol/L, each in the continuum.", "cluster": {"centre": "Si2", "centre's_charge": 0.58, "centre's_neighbours": [{"atoms": "Si2–Si10", "group": "SiH₂(Si), which leaves", "length_ang": 2.349, "bond_order": 0.96, "charge": 0.2}, {"atoms": "Si2–F1", "group": "F", "length_ang": 1.654, "bond_order": 0.59, "charge": -0.59, "hydrogen_bonds_accepted": 0, "angle_from_the_leaving_atom": 108}, {"atoms": "Si2–Si3", "group": "SiH₂(Si)", "length_ang": 2.35, "bond_order": 0.96, "charge": 0.2, "angle_from_the_leaving_atom": 110}, {"atoms": "Si2–Si11", "group": "SiH₂(Si)", "length_ang": 2.35, "bond_order": 0.96, "charge": 0.2, "angle_from_the_leaving_atom": 110}], "highest_filled_eV": -9.364, "lowest_empty_eV": -0.008}, "etchant_with_its_waters": {"molecules": "C₂H₄O₃ + 3 H₂O", "highest_filled_eV": -11.032}}, "mechanism": "oxidation in several steps", "lowest_path_found": [{"point": "the reactants' complex", "molecules": "Si₁₀H₁₅F + C₂H₄O₃ + 3 H₂O", "free_energy_at_25_C_kJ_per_mol": {"ωB97M-V": 22.3, "PBE0-D3(BJ)": 22.5, "r²SCAN-D4": 22.5, "LC-ωPBE-D3(BJ)": 22.6, "ωB97M-V in C-PCM": 33.6}, "energy_without_thermal_terms_by_ωB97M-V_kJ_per_mol": -34.4, "centre": "Si2", "centre's_charge": 0.55, "centre's_neighbours": [{"atoms": "Si2–Si10", "group": "SiH₂(Si), which leaves", "length_ang": 2.349, "bond_order": 0.97, "charge": 0.21}, {"atoms": "Si2–F1", "group": "F", "length_ang": 1.661, "bond_order": 0.58, "charge": -0.57, "hydrogen_bonds_accepted": 1, "angle_from_the_leaving_atom": 108}, {"atoms": "Si2–Si3", "group": "SiH₂(Si)", "length_ang": 2.348, "bond_order": 0.97, "charge": 0.21, "angle_from_the_leaving_atom": 111}, {"atoms": "Si2–Si11", "group": "SiH₂(Si)", "length_ang": 2.348, "bond_order": 0.97, "charge": 0.2, "angle_from_the_leaving_atom": 111}]}, {"point": "saddle 1", "what": "Between the two ends of its descents, Si2–O12 forms and H42 moves from O12 to O18.", "unstable_mode_per_cm": "108i", "that_mode_mostly_changes": ["O12–H42", "Si2–O12", "O18–H42"], "free_energy_at_25_C_kJ_per_mol": {"ωB97M-V": 68.1, "PBE0-D3(BJ)": 69.6, "r²SCAN-D4": 62.1, "LC-ωPBE-D3(BJ)": 73.4, "ωB97M-V in C-PCM": 79.9}, "energy_without_thermal_terms_by_ωB97M-V_kJ_per_mol": 9.8, "note": "By ωB97M-V, with the thermal terms, it lies under a neighbouring minimum, and so is no barrier from that side.", "centre": "Si2", "centre's_charge": 0.66, "centre's_neighbours": [{"atoms": "Si2–Si10", "group": "SiH₂(Si), which leaves", "length_ang": 2.411, "bond_order": 0.87, "charge": 0.12}, {"atoms": "Si2–F1", "group": "F", "length_ang": 1.677, "bond_order": 0.55, "charge": -0.58, "hydrogen_bonds_accepted": 1, "angle_from_the_leaving_atom": 94}, {"atoms": "Si2–Si3", "group": "SiH₂(Si)", "length_ang": 2.35, "bond_order": 0.95, "charge": 0.21, "angle_from_the_leaving_atom": 98}, {"atoms": "Si2–Si11", "group": "SiH₂(Si)", "length_ang": 2.349, "bond_order": 0.95, "charge": 0.2, "angle_from_the_leaving_atom": 98}, {"atoms": "Si2–O12", "group": "O(O)", "length_ang": 2.211, "bond_order": 0.21, "charge": -0.48, "hydrogen_bonds_accepted": 1, "angle_from_the_leaving_atom": 170}], "other_changing_bonds": [{"atoms": "O12–H42", "length_ang": 1.359, "bond_order": 0.3}, {"atoms": "O18–H42", "length_ang": 1.095, "bond_order": 0.54}]}, {"point": "intermediate 1", "what": "an adduct", "molecules": "Si₁₀C₂H₁₈O₃F⁻ + H₃O⁺ + 2 H₂O", "free_energy_at_25_C_kJ_per_mol": {"ωB97M-V": 68.9, "PBE0-D3(BJ)": 70.5, "r²SCAN-D4": 62.8, "LC-ωPBE-D3(BJ)": 75.4, "ωB97M-V in C-PCM": 82.0}, "energy_without_thermal_terms_by_ωB97M-V_kJ_per_mol": 6.7, "centre": "Si2", "centre's_charge": 0.71, "centre's_neighbours": [{"atoms": "Si2–Si10", "group": "SiH₂(Si), which leaves", "length_ang": 2.435, "bond_order": 0.83, "charge": 0.1}, {"atoms": "Si2–F1", "group": "F", "length_ang": 1.687, "bond_order": 0.53, "charge": -0.58, "hydrogen_bonds_accepted": 1, "angle_from_the_leaving_atom": 90}, {"atoms": "Si2–Si3", "group": "SiH₂(Si)", "length_ang": 2.355, "bond_order": 0.94, "charge": 0.19, "angle_from_the_leaving_atom": 96}, {"atoms": "Si2–Si11", "group": "SiH₂(Si)", "length_ang": 2.353, "bond_order": 0.94, "charge": 0.18, "angle_from_the_leaving_atom": 97}, {"atoms": "Si2–O12", "group": "O(O)", "length_ang": 2.041, "bond_order": 0.3, "charge": -0.49, "hydrogen_bonds_accepted": 1, "angle_from_the_leaving_atom": 168}]}, {"point": "saddle 2", "what": "Between the two ends of its descents, Si10–O12 forms, Si2–Si10 breaks, O12–O13 breaks and H44 moves from O19 to O13.", "unstable_mode_per_cm": "454i", "that_mode_mostly_changes": ["O12–O13", "Si10–O12"], "free_energy_at_25_C_kJ_per_mol": {"ωB97M-V": 85.5, "PBE0-D3(BJ)": 74.7, "r²SCAN-D4": 46.2, "LC-ωPBE-D3(BJ)": 104.0, "ωB97M-V in C-PCM": 107.7}, "energy_without_thermal_terms_by_ωB97M-V_kJ_per_mol": 29.7, "centre": "Si2", "centre's_charge": 0.84, "centre's_neighbours": [{"atoms": "Si2–Si10", "group": "SiH₂(Si), which leaves", "length_ang": 2.436, "bond_order": 0.76, "charge": 0.18}, {"atoms": "Si2–F1", "group": "F", "length_ang": 1.677, "bond_order": 0.54, "charge": -0.61, "hydrogen_bonds_accepted": 0, "angle_from_the_leaving_atom": 127}, {"atoms": "Si2–Si3", "group": "SiH₂(Si)", "length_ang": 2.451, "bond_order": 0.79, "charge": 0.09, "angle_from_the_leaving_atom": 92}, {"atoms": "Si2–Si11", "group": "SiH₂(Si)", "length_ang": 2.352, "bond_order": 0.92, "charge": 0.15, "angle_from_the_leaving_atom": 121}, {"atoms": "Si2–O12", "group": "O(O)", "length_ang": 1.79, "bond_order": 0.5, "charge": -0.53, "hydrogen_bonds_accepted": 1, "angle_from_the_leaving_atom": 74}], "other_changing_bonds": [{"atoms": "Si10–O12", "length_ang": 2.607, "bond_order": 0.13}, {"atoms": "O12–O13", "length_ang": 1.611, "bond_order": 0.77}]}, {"point": "the products' complex", "molecules": "Si₁₀H₁₅OF + C₂H₄O₂ + 3 H₂O", "free_energy_at_25_C_kJ_per_mol": {"ωB97M-V": -478.9, "PBE0-D3(BJ)": -453.8, "r²SCAN-D4": -460.5, "LC-ωPBE-D3(BJ)": -469.9, "ωB97M-V in C-PCM": -473.2}, "energy_without_thermal_terms_by_ωB97M-V_kJ_per_mol": -539.5, "centre": "Si2", "centre's_charge": 1.13, "centre's_neighbours": [{"atoms": "Si2–Si10", "group": "SiH₂(O)(Si), which leaves", "length_ang": 3.179, "bond_order": 0, "charge": 0.87}, {"atoms": "Si2–F1", "group": "F", "length_ang": 1.644, "bond_order": 0.6, "charge": -0.57, "hydrogen_bonds_accepted": 1}, {"atoms": "Si2–Si3", "group": "SiH₂(Si)", "length_ang": 2.356, "bond_order": 0.92, "charge": 0.16}, {"atoms": "Si2–Si11", "group": "SiH₂(Si)", "length_ang": 2.343, "bond_order": 0.93, "charge": 0.17}, {"atoms": "Si2–O12", "group": "O(Si)", "length_ang": 1.634, "bond_order": 0.76, "charge": -1.0, "hydrogen_bonds_accepted": 0}]}], "barrier": {"at_25_C_kJ_per_mol": {"ωB97M-V": 85.5, "PBE0-D3(BJ)": 74.7, "r²SCAN-D4": 62.8, "LC-ωPBE-D3(BJ)": 104.0, "ωB97M-V in C-PCM": 107.7}, "range_over_the_methods_kJ_per_mol": 44.9, "that_range_as_percent_of_ωB97M-V's_barrier": 53, "by_ωB97M-V_it_runs": "from the separate reactants to saddle 2", "its_parts_by_ωB97M-V_kJ_per_mol": {"energy_in_a_vacuum": 103.7, "the_continuum": -74.0, "zero_point_energy": -0.3, "thermal_enthalpy": 1.6, "minus_T_times_entropy": 54.4}, "the_same_rise_by_the_structures'_B3LYP-D4_kJ_per_mol": 81.9}, "rates": [{"celsius": 25, "barrier_by_ωB97M-V_kJ_per_mol": 85.5, "log10_of_the_rate_per_second_with_1_mol_per_L_of_etchant": {"ωB97M-V": -2.2, "PBE0-D3(BJ)": -0.3, "r²SCAN-D4": 1.8, "LC-ωPBE-D3(BJ)": -5.4, "ωB97M-V in C-PCM": -6.1}, "log10_of_the_dilute_rate_constant_from_the_separate_reactants_by_ωB97M-V_L_per_mol_s": -2.2}, {"celsius": 80, "barrier_by_ωB97M-V_kJ_per_mol": 96.1, "log10_of_the_rate_per_second_with_1_mol_per_L_of_etchant": {"ωB97M-V": -1.4, "PBE0-D3(BJ)": 0.3, "r²SCAN-D4": 2.0, "LC-ωPBE-D3(BJ)": -4.1, "ωB97M-V in C-PCM": -4.6}}], "net_reaction": {"about": "That bond's reaction with the neutral reagent, between separate molecules in the continuum with no explicit water, each at 1 mol/L but for water, which is pure. The path's own products may differ from these, as by taking up water. Against eight measured equilibria, ωB97M-V's net reactions are 28 kJ/mol (109%) too favourable for the four in which HF replaces a borate's OH, and 6 (47%) off on average for the rest.", "smiles": "CC(=O)OO + F[Si]12[SiH2][SiH]3[SiH2][SiH]([SiH2][SiH]([SiH2]3)[SiH2]1)[SiH2]2 >> CC(=O)O + F[Si]12O[SiH2][SiH]3[SiH2][SiH]([SiH2][SiH]([SiH2]3)[SiH2]1)[SiH2]2", "free_energy_at_25_C_kJ_per_mol": {"ωB97M-V": -502.9, "PBE0-D3(BJ)": -474.5, "r²SCAN-D4": -482.7, "LC-ωPBE-D3(BJ)": -492.8, "CCSD(T)": -506.5, "ωB97M-V in C-PCM": -503.2}, "energy_without_thermal_terms_by_ωB97M-V_kJ_per_mol": -508.7}, "starts_in_the_search": 7614, "series": ["A bond at a corner of a ten-atom cage cut from silicon and capped with H, as on a (111) face, in which what changes is the centre's groups", "Si–Si bonds of a centre with F in cages cut from silicon, in which what changes is the site", "SiF–Si at a corner of a ten-atom cage cut from silicon and capped with H, as on a (111) face with each etchant"], "structures_ang": {"the separate cluster": ["F 1.876 -2.134 2.765", "Si 1.092 -1.247 1.609", "Si -1.159 -1.917 1.536", "Si -2.263 -0.641 -0.101", "Si -1.252 -1.003 -2.188", "Si 1.004 -0.361 -2.099", "Si 1.149 1.914 -1.541", "Si 0.135 2.288 0.543", "Si -2.117 1.635 0.453", "Si 1.247 1.026 2.183", "Si 2.115 -1.638 -0.469", "H -1.791 -1.705 2.868", "H -1.241 -3.365 1.202", "H -3.694 -1.060 -0.152", "H -1.957 -0.202 -3.227", "H -1.356 -2.441 -2.560", "H 1.651 -0.600 -3.421", "H 0.465 2.729 -2.583", "H 2.577 2.332 -1.489", "H 0.230 3.733 0.900", "H -2.766 1.877 1.772", "H -2.832 2.444 -0.571", "H 0.624 1.248 3.517", "H 2.680 1.425 2.260", "H 2.031 -3.086 -0.804", "H 3.552 -1.252 -0.402"], "the reactants' complex": ["F 1.876 0.553 0.596", "Si 0.761 -0.494 -0.054", "Si 1.234 -2.645 0.759", "Si -0.297 -4.148 -0.199", "Si -2.478 -3.519 0.399", "Si -2.920 -1.350 -0.380", "Si -2.714 -1.304 -2.718", "Si -0.539 -1.935 -3.333", "Si -0.078 -4.094 -2.535", "Si 0.978 -0.409 -2.392", "Si -1.400 0.155 0.597", "O 2.260 4.075 1.978", "O 2.480 2.843 2.672", "C 1.338 2.199 3.001", "C 1.638 0.963 3.792", "O 0.230 2.599 2.706", "O -0.955 4.422 0.965", "O 2.509 3.155 -0.453", "O 0.040 3.651 -1.465", "H 2.629 -3.021 0.396", "H 1.114 -2.650 2.242", "H -0.005 -5.521 0.305", "H -2.628 -3.566 1.880", "H -3.452 -4.475 -0.197", "H -4.303 -0.950 0.010", "H -3.001 0.066 -3.225", "H -3.700 -2.239 -3.325", "H -0.399 -1.902 -4.818", "H -1.027 -5.064 -3.148", "H 1.304 -4.490 -2.923", "H 0.680 0.970 -2.866", "H 2.376 -0.749 -2.774", "H -1.526 0.096 2.077", "H -1.682 1.540 0.137", "H 1.626 3.311 -0.883", "H 1.391 1.167 4.846", "H 0.989 0.152 3.436", "H 2.693 0.674 3.717", "H -0.680 5.333 1.149", "H -0.447 3.869 1.598", "H 2.509 2.205 -0.247", "H 2.365 3.778 1.009", "H -0.397 2.822 -1.716", "H -0.391 3.924 -0.616"], "saddle 1": ["F 0.797 2.399 -1.130", "Si 0.113 0.883 -0.916", "Si -2.097 0.794 -0.124", "Si -2.964 -1.377 -0.363", "Si -1.450 -2.992 0.417", "Si 0.515 -2.958 -0.864", "Si 0.004 -3.241 -3.135", "Si -1.360 -1.459 -3.813", "Si -3.380 -1.710 -2.647", "Si -0.342 0.593 -3.266", "Si 1.619 -0.896 -0.632", "O 0.648 1.515 1.134", "O 0.274 0.447 2.005", "C -0.164 0.854 3.207", "C -0.658 -0.308 4.014", "O -0.167 2.017 3.569", "O 3.434 3.298 -0.651", "O 2.955 2.165 1.651", "O 2.084 3.740 3.532", "H -2.912 1.692 -0.993", "H -2.286 1.260 1.275", "H -4.238 -1.481 0.407", "H -2.079 -4.340 0.321", "H -1.128 -2.748 1.850", "H 1.423 -4.051 -0.405", "H -0.692 -4.540 -3.359", "H 1.271 -3.267 -3.919", "H -1.618 -1.559 -5.281", "H -3.947 -3.068 -2.888", "H -4.385 -0.712 -3.108", "H -1.236 1.671 -3.791", "H 0.911 0.677 -4.079", "H 2.628 -0.803 -1.728", "H 2.368 -0.870 0.651", "H 2.793 2.845 2.381", "H -1.758 -0.253 4.042", "H -0.359 -1.268 3.576", "H -0.283 -0.215 5.043", "H 2.582 3.032 -1.046", "H 4.113 2.860 -1.190", "H 3.257 2.645 0.814", "H 1.944 1.813 1.417", "H 2.512 3.694 4.402", "H 1.258 3.218 3.621"], "intermediate 1": ["F 0.864 2.356 -1.102", "Si 0.160 0.852 -0.801", "Si -2.087 0.764 -0.101", "Si -2.993 -1.385 -0.383", "Si -1.515 -3.027 0.406", "Si 0.460 -3.025 -0.859", "Si -0.032 -3.263 -3.139", "Si -1.338 -1.432 -3.800", "Si -3.381 -1.679 -2.676", "Si -0.290 0.586 -3.178", "Si 1.608 -0.992 -0.594", "O 0.676 1.459 1.078", "O 0.296 0.410 1.971", "C -0.156 0.848 3.158", "C -0.648 -0.298 3.989", "O -0.170 2.020 3.487", "O 3.412 3.425 -0.613", "O 2.998 2.230 1.640", "O 2.067 3.757 3.493", "H -2.867 1.688 -0.977", "H -2.319 1.213 1.300", "H -4.279 -1.477 0.370", "H -2.165 -4.365 0.313", "H -1.198 -2.782 1.841", "H 1.337 -4.146 -0.406", "H -0.758 -4.540 -3.393", "H 1.245 -3.313 -3.907", "H -1.574 -1.499 -5.274", "H -3.965 -3.023 -2.948", "H -4.368 -0.660 -3.133", "H -1.163 1.681 -3.710", "H 0.964 0.661 -3.994", "H 2.612 -0.904 -1.695", "H 2.375 -1.021 0.681", "H 2.783 2.896 2.382", "H -0.302 -0.166 5.023", "H -1.749 -0.263 3.985", "H -0.320 -1.265 3.588", "H 2.586 3.100 -1.021", "H 4.129 3.058 -1.154", "H 3.276 2.740 0.803", "H 2.059 1.831 1.401", "H 1.240 3.236 3.579", "H 2.491 3.715 4.365"], "saddle 2": ["F -1.790 -1.301 2.394", "Si -0.882 -0.392 1.315", "Si -0.550 1.247 3.107", "Si 1.068 2.924 2.772", "Si 3.136 1.953 2.240", "Si 2.828 0.459 0.457", "Si 2.005 1.638 -1.394", "Si 0.038 2.791 -0.844", "Si 0.469 4.250 0.937", "Si -1.693 1.326 -0.210", "Si 1.325 -1.194 1.181", "O -1.607 -1.275 -0.064", "O -1.641 -2.880 0.068", "C -2.880 -3.341 0.170", "C -2.886 -4.838 0.372", "O -3.889 -2.655 0.128", "O -0.938 0.476 -4.039", "O 1.733 -2.329 -2.594", "O -0.719 -1.574 -2.507", "H -0.130 0.524 4.350", "H -1.823 1.944 3.469", "H 1.224 3.780 3.987", "H 3.685 1.210 3.410", "H 4.125 3.008 1.875", "H 4.131 -0.173 0.094", "H 1.759 0.712 -2.536", "H 3.032 2.623 -1.842", "H -0.420 3.555 -2.043", "H 1.558 5.207 0.590", "H -0.757 5.045 1.231", "H -2.682 2.095 0.601", "H -2.403 0.948 -1.464", "H 1.452 -2.396 0.307", "H 1.772 -1.615 2.542", "H -0.811 -0.731 -3.083", "H -3.080 -5.027 1.440", "H -3.708 -5.273 -0.213", "H -1.930 -5.300 0.096", "H -1.587 1.112 -3.695", "H -0.101 0.967 -4.073", "H 2.312 -1.561 -2.733", "H 2.012 -2.698 -1.739", "H 0.267 -1.859 -2.501", "H -1.022 -1.383 -1.560"], "the products' complex": ["F 2.547 -0.353 -1.812", "Si 1.109 0.371 -1.483", "Si 0.135 0.986 -3.539", "Si -1.825 2.230 -3.165", "Si -1.429 3.977 -1.645", "Si -0.651 3.115 0.398", "Si -2.238 1.617 1.276", "Si -2.928 -0.048 -0.233", "Si -3.540 0.884 -2.298", "Si -1.199 -1.602 -0.541", "Si 1.459 2.177 -0.032", "O 0.224 -0.760 -0.705", "O 2.604 -1.149 2.398", "C 1.551 -0.849 2.960", "C 1.351 0.435 3.711", "O 0.492 -1.634 2.964", "O 3.431 -2.387 0.050", "O 1.472 -4.170 -0.528", "O 0.747 -4.063 2.080", "H -0.157 -0.230 -4.347", "H 1.122 1.826 -4.270", "H -2.267 2.799 -4.472", "H -0.422 4.924 -2.200", "H -2.700 4.722 -1.433", "H -0.487 4.233 1.371", "H -3.430 2.428 1.655", "H -1.715 0.979 2.514", "H -4.106 -0.760 0.345", "H -4.757 1.726 -2.129", "H -3.866 -0.210 -3.254", "H -1.414 -2.417 -1.765", "H -1.067 -2.501 0.623", "H 2.296 3.194 -0.726", "H 2.157 1.735 1.200", "H 2.233 -3.546 -0.402", "H 2.259 1.046 3.682", "H 0.511 0.989 3.265", "H 1.077 0.207 4.753", "H 3.348 -1.672 -0.603", "H 3.096 -1.998 0.888", "H 0.990 -4.162 1.120", "H 1.873 -5.014 -0.785", "H 0.666 -2.546 2.545", "H 1.445 -4.527 2.567"]}, "run_times": ["search by a learned potential (OrbMol-v2) plus a model of solvation (44 atoms): 1,563 s on 32 vCPUs (AMD EPYC).", "convergence of saddles, with the descents to their ends, by B3LYP-D4 in C-PCM water, in PySCF, 2 runs (44 atoms): 2,459 to 3,512 s each on 32 vCPUs (AMD EPYC).", "relaxation of the lowest candidates by B3LYP-D4 in C-PCM water, in PySCF, 3 runs (44 atoms): 1,928 to 2,216 s each on 32 vCPUs (AMD EPYC, Intel Xeon).", "vibrations by B3LYP-D4 in C-PCM water, in PySCF, 17 runs (26 to 44 atoms): 807 to 2,847 s each on 32 vCPUs (AMD EPYC, Intel Xeon).", "search by a learned potential (OrbMol-v2) plus a model of solvation, 3 runs (18 to 27 atoms): 38 to 634 s each on 16 vCPUs (AMD EPYC).", "relaxation of the lowest candidates by B3LYP-D4 in C-PCM water, in PySCF, 2 runs (26 to 27 atoms): 113 to 123 s each on 16 vCPUs (AMD EPYC).", "relaxation of the lowest candidates by B3LYP-D4 in C-PCM water, in PySCF, 3 runs (8 to 18 atoms): 30 to 246 s each on 4 vCPUs (AMD EPYC).", "vibrations by B3LYP-D4 in C-PCM water, in PySCF (18 atoms): 214 s on 16 vCPUs (AMD EPYC).", "search by a learned potential (OrbMol-v2) plus a model of solvation, 2 runs (8 to 9 atoms): 22 to 279 s each on 4 vCPUs (AMD EPYC).", "vibrations by B3LYP-D4 in C-PCM water, in PySCF, 2 runs (8 to 9 atoms): 50 to 58 s each on 4 vCPUs (AMD EPYC).", "def2-TZVPD single points in PySCF, in four functionals in SMD water, and in ωB97M-V also in C-PCM and a vacuum, 5 runs (44 atoms): 1,369 to 2,114 s each on 16 vCPUs (AMD EPYC).", "def2-TZVPD single points in PySCF, in four functionals in SMD water, and in ωB97M-V also in C-PCM and a vacuum, 2 runs (26 to 27 atoms): 482 to 487 s each on 8 vCPUs (AMD EPYC, Intel Xeon).", "def2-TZVPD single points in PySCF, in four functionals in SMD water, and in ωB97M-V also in C-PCM and a vacuum, 3 runs (8 to 18 atoms): 44 to 325 s each on 4 vCPUs (AMD EPYC)."]}